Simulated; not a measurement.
{"formula": "GdCBr", "space_group": "C2/m", "property": "magnetic ground state among collinear orders", "method": {"name": "r²SCAN+rVV10", "program": "dft", "known_error": "On compounds whose moments are Gd's in our tests, it told rightly whether a magnet has a net moment or is an antiferromagnet in 74 of 88, and gave a net moment to 14 of the 68 antiferromagnets. Its competing phases and elements may have used one too. Put on one zero, their energies agreed within 0.13 meV per atom in nine of ten, but about one magnetic run in fifty ended in another state."}, "notes": ["The moments are spins alone, and a site's is that within a sphere whose radius is about 0.4 of its atom's shortest bond.", "Without a U, r²SCAN+rVV10 can turn an insulating oxide or halide with moments into a metal."], "caution": "Some of these results are doubtful; see the notes after them.", "values": {"magnetic_order": "antiferromagnetic", "kind_of_order_is_decided_in_this_method": true, "net_moment_μB_per_formula_unit": 0.0, "site_moments_μB": {"Gd": [6.9, -6.9], "C": [0.03, -0.03]}, "list_of_orders": [{"order": "the ground state's order (spins opposed in all of the Gd–Gd pairs at 3.45 Å, none at 3.82 Å, none at 3.94 Å, all at 3.99 Å and none at 6.90 Å)", "energy_meV_per_magnetic_atom": -11.8}, {"order": "spins opposed in all of the Gd–Gd pairs at 3.45 Å, none at 3.82 Å, none at 3.94 Å, all at 3.99 Å and all at 6.90 Å", "energy_meV_per_magnetic_atom": -10.1}, {"order": "spins opposed in none of the Gd–Gd pairs at 3.45 Å, none at 3.82 Å, all at 3.94 Å, all at 3.99 Å and all at 6.90 Å", "energy_meV_per_magnetic_atom": -8.9}, {"order": "spins opposed in none of the Gd–Gd pairs at 3.45 Å, none at 3.82 Å, all at 3.94 Å, all at 3.99 Å and none at 6.90 Å", "energy_meV_per_magnetic_atom": -7.9}, {"order": "parallel spins", "energy_meV_per_magnetic_atom": 0}]}, "structure": {"cell": {"a": 7.034, "b": 3.83, "c": 9.974, "beta": 99.9}, "sites": [["Gd", "4i", 0.0906, 0, 0.35], ["C", "4i", 0.4124, 0, 0.4626], ["Br", "4i", 0.2978, 0, 0.8412]], "relaxed_in": "r²SCAN+rVV10", "starting_structure": "a calculated one from the Materials Project"}, "ground_state": {"method": "r²SCAN+rVV10", "program": "dft", "energy_above_hull_meV_per_atom": 0}, "notes_on_the_results": {"notes": ["By their coarse meshes of k-points, the list's energies can be several meV off.", "Spins are opposed in all of the Gd–Gd pairs at 3.45 Å and in none at 3.83 Å.", "This is the lowest state found from 12 collinear starts. The list's distances and energies, per Gd, are from rougher runs with fewer k-points, on the structure relaxed from parallel spins. With the two compared states relaxed and with the full k-points, this state lies 11.9 meV per Gd below parallel spins. The list leaves out further states, from −5.1 up.", "r²SCAN+rVV10 can choose the wrong magnetic order in a metal."]}}